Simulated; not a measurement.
{"film": "amorphous InGaZnO₄", "defect": "two H in an oxygen vacancy", "method": "Plane-wave PAW DFT in VASP 6.6.1, with the potentials In_d, Ga_d_GW, Zn, O and H, at 450 eV, in a periodic amorphous cell of about 72 metal atoms, made self-consistent at the one k-point (¼, ¼, ¼). Each run begins with a rough one in PBEsol, which in a charged cell gives a BRMIX warning, as it starts from neutral atoms. Every run is a single point at a structure that r²SCAN relaxed in our DFT code, in a cell that a learned potential had quenched. A defect's structure is a minimum from a search about one site. It needn't be the lowest there, nor its charge the stable one. The cell has one defect for about 100 O, and a uniform background cancels any charge. Its O are matched to the perfect film's by the least movement, which also names any vacant site, and a distance from the defect is from the nearest of that site and its H. r²SCAN and LAK are meta-GGAs, and HSE06 is a screened hybrid. A hyperfine coupling, as ESR or ENDOR sees it, is between the cell's one unpaired electron and a nucleus, with the atoms at rest, scalar relativity and no spin–orbit coupling. It has an isotropic (Fermi contact) part and a dipolar one, and its principal values include both. The core's polarisation is included for O, and left out for the metals. The nuclear g-factors are 5.586 for ¹H, −0.758 for ¹⁷O, 1.231 for ¹¹⁵In, 1.344 for ⁶⁹Ga and 0.350 for ⁶⁷Zn, from PySCF's table. An atom's spin is that within its own sphere, so the atoms' spins add up to less than one, and H's small sphere holds only about 37% of a neutral H atom's. The spread is the share of the atoms over which the spin lies, by the participation ratio of their spins' sizes. The pattern's standard deviation is that in field of all the ESR lines together, resolved splittings included, from the couplings of all the cell's In, Ga and H, taken as those isotopes, over all directions, at a g of 2 and in a much greater field. It isn't one line's width, and where one nucleus gives most of it, ESR may see separate lines. In, Ga and Zn count as bonded to O within 2.65, 2.35 and 2.5 Å, and to H within 2.45, 2.2 and 2.25, and H to O within 1.3.", "film's_making": "The film is modelled by 8 cubic, periodic and stoichiometric cells of 168 atoms, with no surface and no hydrogen of their own. A learned potential cooled each from a melt, at 10 K/ps from 1,900 to 700 K, at no pressure. r²SCAN relaxed the cells to zero pressure, though a cube keeps a shear stress of about 1 GPa, and aged them: it put a vacancy (neutral, and +2) or a proton at each O, or a hydride beside each metal atom, relaxed, undid that and relaxed again, and kept any form that was over 0.04 eV lower with no O–O or metal–metal bond. A wider search can still find lower ones. A sputtered or ALD film isn't made so, and its structure may differ.", "known_errors": "Such a form is almost never the stable one, and many sites have none. Of about 2,100, 99% lay over the mean of the two neighbouring charges in HSE06, and a neutral H atom by 1.7 to 3.2 eV. In eight small radicals in r²SCAN, each element's largest principal values were on average within 3% of those of PySCF with all electrons. In another, whose spin lies in a p orbital of O, r²SCAN's isotropic part there was 50% too large, and HSE06's 4%. At a Zn with spin in its d shell, the core's term that is left out can exceed the isotropic coupling. In six defects' cells in r²SCAN, four k-points moved the largest isotropic coupling by at most 3%, though in three the gap closed, so a larger cell, which wasn't tried, might not hold the electron so. LAK's and HSE06's values are at r²SCAN's structure, and would differ at their own. No second code has repeated a film.", "lab_check": "Against the largest principal values at ten nuclei, of interstitial Zn in ZnSe, H in CaF₂, muonium in MgO and the radicals ZnH, GaO and InO, HSE06's median miss was 5%, with eight within 30%, which passes our bars of 15% and three quarters. r²SCAN's was 5%, and LAK's 6%. But the only Ga and In among them, in GaO and InO, were 46 and 68% too small in HSE06, 30 and 44% in r²SCAN, and 10 and 12% in LAK. We found no measured coupling of a vacancy, or in a film.", "series": "Hyperfine couplings: pairs of H in oxygen vacancies in amorphous InGaZnO₄", "cell": {"name": "cell 7, site 140", "atoms_with_no_defect": "In24 Ga24 Zn24 O96", "side_Å": 12.85, "film's_density_g/cm³": 5.84}, "charge": "+1", "hydrogen_is": "H₂", "metals_about_the_vacant_site_in_the_perfect_film": "In2Ga", "atoms_within_4_Å_of_the_defect_or_described_below,_by_their_numbers_in_this_cell,_xyz_in_Å": "the vacant site: -0.46 -0.22 0.21; H 167: 0.00 0.00 0.00; H 168: 0.45 0.47 -0.41; O 76: 0.53 1.91 -1.80; Ga 27: 1.60 -0.93 0.98; In 19: -1.76 -1.48 1.32; O 153: 0.92 2.59 0.94; O 143: 0.45 -2.17 1.64; O 166: 2.51 -1.22 -0.53; In 13: -1.59 1.91 -1.61; O 122: -2.46 1.85 0.31; O 102: 2.22 0.41 1.96; Ga 45: 2.75 2.04 0.98; O 72: -1.78 0.22 -2.80; O 139: -1.59 -0.71 3.27; In 11: 0.87 3.80 -0.73; O 150: -2.51 -2.77 -0.82; O 158: 0.14 -2.32 -2.63; Ga 32: -0.52 -0.87 -3.57; Ga 33: -3.98 0.77 0.38; In 0: 1.66 2.13 -3.52; O 165: -3.91 -0.72 1.53; O 75: 4.29 1.18 0.13; O 146: -4.14 -0.13 -1.22; O 108: 3.07 3.47 -0.34; In 23: -3.59 -0.51 3.74; In 1: 4.62 -0.93 -0.44; Ga 29: 0.90 -3.96 1.59", "about_this_form": ["In r²SCAN this form's highest filled level lies over the conduction edge or within 0.3 eV of it, so in a larger cell the band may take its electrons."], "electrons": "one more than O²⁻, OH⁻, H⁻ and H₂ need", "energy_over_the_mean_of_the_two_neighbouring_charges'_forms_in_HSE06_in_dft,_which_is_positive_if_this_form_is_never_the_stable_one_eV": 1.63, "spin's_spread": {"r²SCAN": 0.035, "LAK": 0.029, "HSE06": 0.022}, "atom_with_the_most_spin_in_its_sphere": {"r²SCAN": "In 19", "LAK": "In 19", "HSE06": "In 19"}, "nuclei,_which_are_any_H_and_the_atoms_with_the_most_spin_or_contact_density": [{"nucleus": "¹H of atom 168", "neighbours_(and_how_many_O_each_metal_has)": "no metal; nearest O at 1.99 and 2.55 Å; H at 0.774 Å", "spin_in_s,_p_and_d": {"r²SCAN": "0.023 0.000 0.000", "LAK": "0.027 0.000 0.000", "HSE06": "0.024 0.000 0.000"}, "isotropic_coupling_MHz": {"r²SCAN": 94, "LAK": 109, "HSE06": 98}, "principal_values_MHz": {"r²SCAN": [92, 93, 97], "LAK": [108, 108, 112], "HSE06": [96, 96, 101]}}, {"nucleus": "¹H of atom 167", "neighbours_(and_how_many_O_each_metal_has)": "Ga at 2.09 Å (3 O); nearest O at 2.67 and 2.75 Å; H at 0.774 Å", "spin_in_s,_p_and_d": {"r²SCAN": "-0.002 0.004 0.000", "LAK": "-0.003 0.004 0.000", "HSE06": "-0.003 0.004 0.000"}, "isotropic_coupling_MHz": {"r²SCAN": -9.2, "LAK": -13.2, "HSE06": -13.5}, "principal_values_MHz": {"r²SCAN": [9.4, -18.5, -18.6], "LAK": [8.1, -23.8, -23.9], "HSE06": [7.5, -24.0, -24.1]}}, {"nucleus": "¹¹⁵In of atom 19", "neighbours": "O at 2.07, 2.10, 2.30, 2.34 and 2.61 Å; nearest metal Ga at 3.04 Å", "from_the_defect_Å": 2.12, "in_the_perfect_film": "O at 2.08, 2.11, 2.13, 2.14, 2.29 and 2.45 Å; nearest metal Ga at 2.98 Å", "moved_from_there_Å": 0.12, "spin_in_s,_p_and_d": {"r²SCAN": "0.184 0.079 -0.004", "LAK": "0.207 0.090 -0.008", "HSE06": "0.235 0.085 -0.001"}, "isotropic_coupling_MHz": {"r²SCAN": 5879, "LAK": 6405, "HSE06": 6773}, "principal_values_MHz": {"r²SCAN": [5804, 5807, 6027], "LAK": [6316, 6320, 6578], "HSE06": [6687, 6688, 6944]}}, {"nucleus": "¹⁷O of atom 150", "neighbours_(and_how_many_O_each_metal_has)": "Ga at 1.86 Å (4 O), Ga at 1.96 Å (5 O), Zn at 2.09 Å (4 O), In at 2.61 Å (5 O)", "from_the_defect_Å": 3.42, "in_the_perfect_film": "Ga at 1.84 Å (4 O), Ga at 1.89 Å (5 O), In at 2.14 Å (6 O)", "moved_from_there_Å": 0.6, "spin_in_s,_p_and_d": {"r²SCAN": "0.007 0.027 0.000", "LAK": "0.008 0.034 0.000", "HSE06": "0.008 0.029 0.000"}, "isotropic_coupling_MHz": {"r²SCAN": -69.3, "LAK": -73.4, "HSE06": -74.6}, "principal_values_MHz": {"r²SCAN": [-63.8, -63.9, -80.0], "LAK": [-67.2, -67.4, -85.7], "HSE06": [-68.4, -68.5, -86.7]}}, {"nucleus": "¹⁷O of atom 165", "neighbours_(and_how_many_O_each_metal_has)": "Ga at 1.88 Å (4 O), Zn at 2.03 Å (4 O), In at 2.24 Å (5 O), In at 2.30 Å (5 O)", "from_the_defect_Å": 3.74, "in_the_perfect_film": "Ga at 1.89 Å (4 O), Zn at 2.02 Å (4 O), In at 2.25 Å (5 O), In at 2.29 Å (6 O)", "moved_from_there_Å": 0.13, "spin_in_s,_p_and_d": {"r²SCAN": "0.007 0.027 0.000", "LAK": "0.007 0.032 0.000", "HSE06": "0.008 0.030 0.000"}, "isotropic_coupling_MHz": {"r²SCAN": -68.5, "LAK": -67.1, "HSE06": -76.2}, "principal_values_MHz": {"r²SCAN": [-63.0, -63.1, -79.5], "LAK": [-61.1, -61.2, -79.0], "HSE06": [-69.6, -69.6, -89.3]}}, {"nucleus": "⁶⁹Ga of atom 29", "neighbours": "O at 1.83, 1.85, 1.85 and 1.94 Å; nearest metal Zn at 2.86 Å", "from_the_defect_Å": 4.21, "in_the_perfect_film": "O at 1.83, 1.83, 1.86 and 1.93 Å; nearest metal Zn at 2.88 Å", "moved_from_there_Å": 0.08, "spin_in_s,_p_and_d": {"r²SCAN": "0.006 0.003 0.000", "LAK": "0.006 0.003 0.000", "HSE06": "0.006 0.003 0.000"}, "isotropic_coupling_MHz": {"r²SCAN": 131, "LAK": 119, "HSE06": 122}, "principal_values_MHz": {"r²SCAN": [129, 129, 134], "LAK": [116, 116, 123], "HSE06": [120, 120, 127]}}, {"nucleus": "¹¹⁵In of atom 23", "neighbours": "O at 2.00, 2.06, 2.17, 2.18 and 2.24 Å; nearest metal Zn at 3.09 Å", "from_the_defect_Å": 4.73, "in_the_perfect_film": "O at 2.00, 2.07, 2.16, 2.21 and 2.25 Å; nearest metal In at 3.13 Å", "moved_from_there_Å": 0.14, "spin_in_s,_p_and_d": {"r²SCAN": "0.006 0.000 0.000", "LAK": "0.005 0.000 0.000", "HSE06": "0.006 0.000 0.000"}, "isotropic_coupling_MHz": {"r²SCAN": 174, "LAK": 137, "HSE06": 155}, "principal_values_MHz": {"r²SCAN": [173, 174, 176], "LAK": [136, 136, 138], "HSE06": [154, 155, 157]}}, {"nucleus": "¹¹⁵In of atom 1", "neighbours": "O at 2.13, 2.13, 2.21, 2.21 and 2.26 Å; nearest metal Zn at 3.11 Å", "from_the_defect_Å": 4.39, "in_the_perfect_film": "O at 2.11, 2.16, 2.17, 2.19 and 2.30 Å; nearest metal Zn at 3.09 Å", "moved_from_there_Å": 0.2, "spin_in_s,_p_and_d": {"r²SCAN": "0.004 0.000 0.000", "LAK": "0.003 0.000 0.000", "HSE06": "0.002 0.000 0.000"}, "isotropic_coupling_MHz": {"r²SCAN": 135, "LAK": 84, "HSE06": 69}, "principal_values_MHz": {"r²SCAN": [135, 135, 136], "LAK": [84, 84, 85], "HSE06": [68, 68, 69]}}], "ESR_pattern's_standard_deviation_mT": {"whole": {"r²SCAN": 604.1, "LAK": 657.6, "HSE06": 695.4}, "without_the_nucleus_that_adds_most": {"r²SCAN": 30.6, "LAK": 21.3, "HSE06": 21.0}}, "run_times": ["r²SCAN single point with spin, and hyperfine couplings, in VASP (169 atoms): 2,485 s on 16 vCPUs (AMD EPYC).", "LAK single point with spin, and hyperfine couplings, in VASP (169 atoms): 3,915 s on 16 vCPUs (AMD EPYC).", "HSE06 single point with spin, and hyperfine couplings, in VASP (169 atoms): 12,152 s on 32 vCPUs (AMD EPYC)."]}